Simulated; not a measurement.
{"title": "HBr breaking its H–Br bond, on bare Ru(10-10)", "sort": "an etchant's dissociation", "process": "chemical etching, by neutral molecules or atoms in a vacuum, with no ions, light or solvent", "equation": "the surface + HBr(g) → Br (on 2 Ru) + H (on 3 Ru)", "notation": "A star marks an atom that is bound to the rest of the solid, a dot a dangling bond, and (g) one molecule or atom in the gas.", "surface": "bare Ru(10-10). The search for paths began from the prepared form, but the energies count from one that was found later, and that r²SCAN+rVV10 puts 0.06 eV lower (with the same bonds).", "molecules": ["HBr, hydrogen bromide"], "series": [{"series": "A molecule breaks one of its bonds on a bare surface (the surface: bare Ru(10-10))", "what_changes": "the etchant", "here": "HBr"}, {"series": "A molecule breaks one of its bonds on a bare surface (the etchant: HBr)", "what_changes": "the surface and its site", "here": "bare Ru(10-10)"}], "method": {"slab": "The slab was cut from the bulk crystal, with 8 atomic layers. The lowest 4 are held at the bulk's places. For this record DFT relaxed all but the 32 held atoms of the slab's 64 (Ru₆₄), in a periodic cell of 10.79 by 10.07 Å at 122° (0.92 nm²) that is 25 Å high.", "dft": "Plane-wave PAW DFT, with a cutoff of 510 eV (around which the plane waves fade out), a 3×3 mesh of k-points centred on Γ, Gaussian smearing of 0.2 eV and a dipole correction. Each gas is one molecule in a box, at the same cutoff. Structures were converged on r²SCAN+rVV10's own forces, to 0.03 eV/Å unless a doubt says otherwise, by our optimiser, in which a learned potential only chooses the next point. Each energy is then a single point with a search for lower electronic states, magnetic ones included. The values in rev-vdW-DF2 and RPBE are such single points on r²SCAN+rVV10's structures, and not those methods' own minima or saddles. RPBE has no dispersion term, so can put a state that dispersion binds, as it does a large adsorbed molecule, far too high.", "search": "Paths were searched with the potential PET-MAD (PET-MAD-S 1.6, learned from r²SCAN without spin), with D3(BJ) added. From 4 choices of reacting atoms it relaxed 80 poses with the bonds half made, tried to climb from 16 of them to saddles, and drove the bonds from 10 other starts, and found 10 paths, repeats included. One of the lowest paths was then tried in DFT. A lower path, or another reaction altogether, may exist. Any barrier between the gas and the path's start wasn't searched for in DFT. Beside those counts, a second search from 40 new starts, with another learned potential, offered DFT no further path. DFT also relaxed another form of the surface before the step, which another step's search on this surface had reached. The lowest product was sought from poses of the whole gas, and then by 397 relaxations in another learned potential, with the fragments set down at random sites or as in like cases' products. DFT relaxed 4 of the forms that those searches gave. The times that are listed leave out those searches' runs on the potentials.", "zero_point_terms": "They are harmonic, from the vibrations of 4 atoms at and around the reacting bonds, with all the others held.", "warnings": "The optimiser's points go through the program's interface for dynamics, which can warn of a trajectory's energy whenever the search jumps to an unrelated structure. A real change of electronic state at a given structure shows against its single point, and is then listed as a doubt."}, "known_errors": ["This sort of step hasn't been checked against measurements. Where 17 saddles from the same search were set against experiments, mostly for small molecules on silicon and metals, r²SCAN+rVV10's energy from the gas was off by 0.38 eV on average (70% of their mean size), and too low in 16. In a related check of 14 measured bonds of H, O, Cl and I atoms to metals, r²SCAN+rVV10 overbound by a mean 12% (28% in the four with a halogen), where RPBE erred by 5%.", "In a random 44 steps with a whole barrier, a harder search from another seed moved that by a mean 0.04 eV (3%), and lowered no highest saddle by over 0.05 eV, but in two it found only a barrier 0.3 or 0.5 eV (5 or 48%) higher. Of eight with a partial or stray path, it lowered one by 1.05 eV (75% of those barriers' mean). Of 11 with no barrier, it gave a saddle in one. ", "Energies are electronic ones, extrapolated to no smearing, with no zero-point, thermal or entropy terms and no spin–orbit coupling. They hold for this slab and coverage, and the slab's size wasn't varied for this case."], "doubts": ["Some of these results are doubtful; see the notes after them."], "reacting_bonds": {"mechanism_searched": "One H–Br bond parts. The halves were drawn towards open atoms of the surface, but are free to end anywhere, or to part further.", "site_and_mechanism": "with Br drawn to Ru and H to Ru", "bonds_to_break": ["Br65–H66"], "pairs_that_the_search_drew_together": ["Ru49–Br65", "Ru57–H66"]}, "outcome": "No barrier was found along this path. DFT followed it downhill to the reacted state. It starts 0.32 eV below the reactants apart, with the gas's nearest atom 3.6 Å from one of the surface's. The lowest product found is another form of Br (on 2 Ru) + H (on 3 Ru).", "values": [{"quantity": "barrier from the path's start to its end", "definition": "No saddle was found, in r²SCAN+rVV10. The other methods didn't test that.", "eV": {"r²SCAN+rVV10": 0.0}}, {"quantity": "reaction energy", "definition": "The energy of the path's end less that of the reactants apart. It's negative where the step releases energy. The product is the minimum in which this path ends, and may not be the lowest.", "eV": {"r²SCAN+rVV10": -2.69, "rev-vdW-DF2": -2.49, "RPBE": -1.85}, "agreement": "The slab's 2 methods with dispersion agree on the sign, and span 0.20 eV, or 7% of r²SCAN+rVV10's value. RPBE, without dispersion, has the same sign as r²SCAN+rVV10.", "zero_point_term_to_add_eV": {"r²SCAN+rVV10": 0.01}}, {"quantity": "reaction energy to the lowest product found", "definition": "The energy of the same bond's splitting, to the lowest product of a separate search over sites and conformers, which a learned potential proposed and DFT relaxed. No path to that product was calculated. This case's series take this value. In it Br65 is bonded to Ru63 and Ru57; H66 is bonded to Ru62, Ru64 and Ru49.", "eV": {"r²SCAN+rVV10": -2.81, "rev-vdW-DF2": -2.62, "RPBE": -1.99}, "agreement": "The slab's 2 methods with dispersion agree on the sign, and span 0.19 eV, or 7% of r²SCAN+rVV10's value. RPBE, without dispersion, has the same sign as r²SCAN+rVV10."}], "notes": ["In rev-vdW-DF2 the atoms' moments differ much from r²SCAN+rVV10's in the surface before the step and the path's end.", "In RPBE the atoms' moments differ much from r²SCAN+rVV10's in the surface before the step and the path's end."], "states": {"about": "All of these are r²SCAN+rVV10's, unless a key names another method. An atom's number is its place in the cell, and a bonded neighbour is any atom within about 1.3 times the sum of the covalent radii, which at a saddle can be a mere contact. Energies count from the surface before the step, with any arriving gas far away. Stiff vibrations are the harmonic ones above 1300 cm⁻¹, of the atoms around the reacting bonds alone. Atoms' moments are Hirshfeld's. Where a molecule has no bound empty level, its LUMO is a state of its box. A d band's centre is taken from 10 eV below the Fermi level to 5 eV above. The dipole is the whole cell's, and is positive where its positive end is on top.", "in_order": [{"state": "the surface before the step", "is": "a minimum", "bonded_neighbours_Å": {"Ru49": "10 Ru at 2.61 to 2.70", "Ru57": "8 Ru at 2.60 to 2.70"}, "bader_charges_e": {"Ru49": -0.03, "Ru57": -0.05}, "moments_muB": {"cell": 0.0, "Ru49": 0.0, "Ru57": 0.77}, "work_function_eV": 4.86, "d_band_centres_from_the_fermi_level_eV": {"Ru49": -1.85, "Ru57": -1.68}, "cell's_moment_by_method_muB": {"r²SCAN+rVV10": 0.0, "rev-vdW-DF2": 0.0, "RPBE": 0.0}, "dipole_e_Å": 0.01}, {"state": "the arriving gas", "is": "a molecule of HBr", "lengths_Å": {"Br65–H66": 1.42}, "stiff_vibrations_per_cm": [2637], "bonded_neighbours_Å": {"Br65": "H66 1.42", "H66": "Br65 1.42"}, "bader_charges_e": {"Br65": -0.13, "H66": 0.13}, "homo_lumo_gap_eV": {"r²SCAN+rVV10": 6.8}}, {"state": "the path's start", "is": "no minimum, but the point from which DFT's free relaxation began, as the potential's search placed it", "energy_eV": -0.32, "lengths_Å": {"Br65–H66": 1.42, "Ru49–Br65": 4.79, "Ru57–H66": 3.92}}, {"state": "the path's end", "is": "a minimum", "energy_eV": -2.69, "lengths_Å": {"Br65–H66": 3.38, "Ru49–Br65": 3.61, "Ru57–H66": 2.73}, "bonded_neighbours_Å": {"Ru49": "H66 2.00, 10 Ru at 2.61 to 2.73", "Ru57": "Br65 2.53, 8 Ru at 2.58 to 2.74", "Br65": "Ru63 2.52, Ru57 2.53", "H66": "Ru64 1.79, Ru51 1.94, Ru49 2.00"}, "bader_charges_e": {"Ru49": 0.08, "Ru57": 0.1, "Br65": -0.39, "H66": -0.25, "sum over the atoms from the gas": -0.64}, "moments_muB": {"cell": 0.63, "Ru49": 0.04, "Ru57": -0.48, "Br65": 0.0, "H66": 0.0}, "work_function_eV": 4.98, "dipole_e_Å": -0.05, "other_bonds_since_the_reactants": "Ru49–H66, Ru51–H66, Ru57–Br65, Ru63–Br65 and Ru64–H66 formed"}]}, "structures": {"about": "Positions in Å of the reacting groups and the atoms that hold them, with the vacuum along +z. The minima and saddles are r²SCAN+rVV10's. The slab is periodic in its plane, so two bonded atoms may be printed a cell apart.", "the path's start": "Ru49 4.04 5.32 13.02; Ru51 6.74 5.31 13.01; Ru57 5.39 7.43 13.73; Ru63 2.69 7.44 13.70; Ru64 5.39 3.19 13.70; Br65 5.23 7.08 17.30; H66 4.72 5.76 17.21", "the path's end": "Ru49 4.03 5.30 13.00; Ru51 6.76 5.33 13.02; Ru57 5.38 7.48 13.74; Ru63 2.70 7.44 13.74; Ru64 5.40 3.15 13.68; Br65 4.04 7.48 15.88; H66 5.43 4.82 14.34"}, "notes_on_the_results": {"doubts": ["In r²SCAN+rVV10 this slab is slightly lower with weak magnetic moments, which are probably an artefact of the functional.", "The program warned of the electronic state or energy of the lowest product (changed spin).", "The program warned of the electronic state or energy of the path's start (unconfirmed state)."]}, "run_times": ["search for the step's paths with the learned potential PET-MAD and D3(BJ) (66 atoms): 284 s on 16 vCPUs (Intel Xeon).", "starts for a second search with the learned potential PET-MAD and D3(BJ) (66 atoms): 161 s on 8 vCPUs (AMD EPYC).", "searches for saddles and their ends with a learned potential, and not DFT (66 atoms): 12 s on one shared H100.", "r²SCAN+rVV10 relaxation, with the learned potential PET-MAD choosing the steps, 8 runs (64 to 66 atoms): 277 to 2,675 s each on 16 vCPUs (AMD EPYC 9755, Intel Xeon, Intel Xeon 6975P-C, Intel Xeon Platinum 8259CL).", "r²SCAN+rVV10 single point, with a search for lower electronic states, 12 runs (64 to 66 atoms): 1,931 to 4,315 s each on 16 vCPUs (AMD EPYC, AMD EPYC 9755, Intel Xeon, Intel Xeon 6975P-C).", "r²SCAN+rVV10 relaxation of a molecule in the DFT code, with the learned potential PET-MAD choosing the steps (2 atoms): 11 s on 8 vCPUs (AMD EPYC).", "r²SCAN+rVV10 single point of a molecule in the DFT code, with a search for lower electronic states (2 atoms): 13 s on 8 vCPUs (AMD EPYC).", "r²SCAN+rVV10 search for saddles and their ends in the DFT code, with the learned potential PET-MAD choosing the steps, 2 runs (66 atoms): 5,110 to 12,929 s each on 16 vCPUs (Intel Xeon).", "rev-vdW-DF2 single point, with a search for lower electronic states, 3 runs (64 to 66 atoms): 260 to 486 s each on 16 vCPUs (AMD EPYC, AMD EPYC 9755, Intel Xeon 6975P-C).", "RPBE single point, with a search for lower electronic states, 3 runs (64 to 66 atoms): 368 to 561 s each on 16 vCPUs (AMD EPYC, AMD EPYC 9755, Intel Xeon Platinum 8488C).", "rev-vdW-DF2 single point of a molecule in the DFT code, with a search for lower electronic states (2 atoms): 11 s on 8 vCPUs (AMD EPYC).", "RPBE single point of a molecule in the DFT code, with a search for lower electronic states (2 atoms): 6 s on 8 vCPUs (AMD EPYC).", "r²SCAN+rVV10 force constants by finite differences in the DFT code, 2 runs (64 to 66 atoms): 1,911 to 2,437 s each on 16 vCPUs (AMD EPYC, Intel Xeon 6975P-C).", "r²SCAN+rVV10 force constants by finite differences in the DFT code (2 atoms): 19 s on 8 vCPUs (AMD EPYC)."]}